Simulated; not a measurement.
{"formula": "SrCu2SnSe4", "space_group": "I222", "property": "effective masses", "method": {"name": "r²SCAN+rVV10 without spin–orbit coupling or phonons, as the bare bands' conductivity masses, averaged over each edge's carriers at 300 K", "program": "The DFT code and BoltzTraP2 26.3.1"}, "notes": ["A carrier's mass is the harmonic mean over directions.", "The distance to the next band is the least at one k-point, among the states within 0.1 eV of the edge.", "Coordinates of k are in the reciprocal axes of the conventional cell.", "The remaining notes are on the crystal's structure and ground state.", "r²SCAN+rVV10 puts Cu's and Ag's filled d levels too high, so such a compound's gap is typically 0.6 to 1.1 eV too narrow, and can close."], "caution": "Some of these results are doubtful; see the notes after them.", "values": {"electron_mass_mₑ": 0.47, "electron_masses_by_direction_mₑ": {"along c": 0.4, "along a": 0.44, "along b": 0.61}, "electron_density_of_states_mass_mₑ": 0.44, "effective_density_of_conduction_states_at_300_K_per_cm3": 7.4e+18, "conduction_bottom_at": "zone-boundary point k = (0, 0, 1)", "distance_to_the_next_conduction_band_eV": 1.44, "hole_mass_mₑ": 0.47, "hole_masses_by_direction_mₑ": {"along b": 0.29, "along c": 0.6, "along a": 0.85}, "hole_density_of_states_mass_mₑ": 0.5, "effective_density_of_valence_states_at_300_K_per_cm3": 8.8e+18, "valence_top_at": "zone-boundary point k = (0, 0, 1)", "distance_to_the_next_valence_band_eV": 1.4}, "structure": {"cell": {"a": 6.676, "b": 7.418, "c": 8.048}, "sites": [["Sr", "2a", 0, 0, 0], ["Cu", "4j", 0, 0.5, 0.1625], ["Sn", "2c", 0, 0, 0.5], ["Se", "8k", 0.2273, 0.1907, 0.3167]], "relaxed_in": "r²SCAN+rVV10", "starting_structure": "a calculated one from the Alexandria database"}, "ground_state": {"method": "r²SCAN+rVV10", "program": "dft", "energy_above_hull_meV_per_atom": 80, "magnetic_order": "none"}, "notes_on_the_results": {"notes": ["The gap of these bands, 0.38 eV, is well under HSE06's with spin–orbit coupling, 1.09, so a light band's mass is probably too light."], "on_the_method": {"known_error": "These bands' gap is far from HSE06's, which our tests don't cover, and a light band's mass can then be off by a factor of two or more."}}, "run_times": {"this_property": ["r²SCAN+rVV10 single point with band energies, 2 runs (8 atoms, 5×5×5 k-mesh): 23 s (bands at 35 k-points) and 29 s (bands at 58 k-points) on 4 vCPUs (AMD EPYC).", "r²SCAN+rVV10 single point with band energies, 4 runs (8 atoms, 5×5×5 k-mesh): from 17 s to 19 s (both of those: bands at 320 k-points) on 16 vCPUs (AMD EPYC), summing to 72 s.", "BoltzTraP2, band interpolation and Boltzmann transport (8 atoms, 2 bands, 446 irreducible k-points): 13 s on 4 vCPUs (AMD EPYC).", "Together these used 24 vCPU-minutes."]}}